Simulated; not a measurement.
{"formula": "La4FeAg", "space_group": "C2/c", "property": "electric field gradients and quadrupole couplings", "method": {"name": "r²SCAN", "program": "dft", "known_error": "In our tests on 74 crystals, none a known magnet or with a U, 83 quadrupole couplings lay typically 10% from the measured ones, but small ones can be far off, and in four salts with nearly degenerate d orbitals Fe's Mössbauer splittings were mostly 1.6 to 3 times too large."}, "notes": ["The gradients are for atoms at rest. Vzz is the tensor's principal value of largest size. A coupling is the size of eQVzz/h, for the isotope's tabulated quadrupole moment Q (Stone, IAEA, INDC(NDS)-0833, 2021). A site's number counts its element's sites in the structure's order.", "The gradients are those of the magnetic state, whose order, uneven filling of the orbitals or slight distortion can give a site a gradient or an asymmetry that the structure's symmetry forbids. Where it makes a site's atoms differ, the largest is given. An NQR line leaves out the hyperfine field of that order, which would split it.", "The remaining notes are on the crystal's structure and ground state.", "r²SCAN puts the magnetic metals Cr, Fe and Co too low in energy beside many of their compounds, so one that has been made can seem unstable, most of all where that element is among its competing phases.", "r²SCAN can give a metal moments that are too large, or that the real one lacks, and can choose the wrong order."], "caution": "Some of these results are doubtful; see the notes after them.", "values": {"sites": {"La1": {"Vzz_1e21_V_per_m2": -7.99, "asymmetry": 0.51, "Vzz_axis": "at 51° to its shortest bond (to Fe)", "isotope": "139La", "quadrupole_coupling_size_MHz": 39.8, "highest_NQR_line_MHz": 8.3}, "La2": {"Vzz_1e21_V_per_m2": -7.05, "asymmetry": 0.82, "Vzz_axis": "at 78° to its shortest bond (to Fe)", "isotope": "139La", "quadrupole_coupling_size_MHz": 35.1, "highest_NQR_line_MHz": 6.99}, "Fe": {"Vzz_1e21_V_per_m2": 1.63, "asymmetry": 0.62}, "Ag": {"Vzz_1e21_V_per_m2": -4.57, "asymmetry": 0.28}}}, "structure": {"cell": {"a": 8.787, "b": 13.096, "c": 6.544, "beta": 105.48}, "sites": [["La", "8f", 0.1024, 0.1704, 0.0388], ["La", "8f", 0.2074, 0.4203, 0.4098], ["Fe", "4e", 0, 0.9993, 0.25], ["Ag", "4e", 0, 0.6277, 0.25]], "relaxed_in": "r²SCAN", "starting_structure": "a calculated one from the Alexandria database"}, "ground_state": {"method": "r²SCAN", "program": "dft", "energy_above_hull_meV_per_atom": 84, "magnetic_order": "ferromagnetic"}, "notes_on_the_results": {"notes": ["At Fe and Ag, a coarser mesh of k-points may change the gradient by up to a quarter, or by 0.04 × 10²¹ V/m² where it is small.", "Where the asymmetry is near 1, Vzz's sign and axis say little."]}, "run_times": {"this_property": ["r²SCAN single point with electric field gradients, 2 runs (12 atoms, spin-polarised): 1.8 min (270 k-points) and 3.4 min (576 k-points) on 16 vCPUs (AMD EPYC)."]}}